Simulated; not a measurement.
{"formula": "Ca3Mo2Si3O12", "space_group": "Ia-3d", "property": "effective masses", "method": {"name": "r²SCAN+U without spin–orbit coupling or phonons, as the bare bands' conductivity masses, averaged over each edge's carriers at 300 K", "program": "The DFT code and BoltzTraP2 26.3.1"}, "notes": ["The distance to the next band is the least at one k-point, among the states within 0.1 eV of the edge.", "The moments are held in their order, which a real crystal may have lost at 300 K. Another order, even of nearly the same energy, can halve or double a heavy mass.", "These masses can depend strongly on the U, and with the same U two codes differed by a quarter in one of our tests. Real carriers in such a crystal may hop as small polarons, which are left out.", "The remaining notes are on the crystal's structure and ground state.", "The gap in r²SCAN+U may be too narrow, but a U on Mo or W can also open a gap in a crystal that is really a metal.", "r²SCAN+U can choose the wrong magnetic order, or give one to a crystal that really has none."], "caution": "Some of these results are doubtful; see the notes after them.", "values": {"electron_mass_mₑ": 1.0, "electron_density_of_states_mass_mₑ": 0.95, "effective_density_of_conduction_states_at_300_K_per_cm3": 2.3e+19, "conduction_bottom_at": "Γ", "distance_to_the_next_conduction_band_of_its_spin_eV": 0.39, "hole_mass_mₑ": 4.6, "hole_density_of_states_mass_mₑ": 7.2, "effective_density_of_valence_states_at_300_K_per_cm3": 4.8e+20, "valence_top_at": "H", "distance_to_the_next_valence_band_of_its_spin_eV": 0.0}, "structure": {"cell": {"a": 12.285}, "sites": [["Ca", "24c", 0.125, 0, 0.25], ["Mo", "16a", 0, 0, 0], ["Si", "24d", 0.375, 0, 0.25], ["O", "96h", 0.0409, 0.0518, 0.6599]], "relaxed_in": "r²SCAN+U (U = 2.7 eV on Mo)", "starting_structure": "a calculated one from the Alexandria database"}, "ground_state": {"method": "r²SCAN+U", "program": "dft", "energy_above_hull_meV_per_atom": 0, "magnetic_order": "antiferromagnetic"}, "notes_on_the_results": {"notes": ["Two bands of one spin meet at the valence top."], "on_the_method": {"known_error": "We have no test on magnets or on bands as narrow as its holes', whose masses depend strongly on the functional and the U, and whose real carriers often hop as small polarons."}}, "run_times": {"this_property": ["r²SCAN+U single point with band energies, 8 runs (80 atoms, 4×4×4 k-mesh, spin-polarised): from 1.9 min (bands at 7 k-points) to 14 min (bands at 160 k-points) on 16 vCPUs, summing to 59 min.", "BoltzTraP2, band interpolation and Boltzmann transport (80 atoms, 26 bands, 208 irreducible k-points): 9 s on 4 vCPUs (AMD EPYC).", "Together these used 16 vCPU-hours."]}}